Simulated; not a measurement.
{"formula": "Ca3SeS2", "space_group": "P-3m1", "property": "Seebeck coefficient against doping and temperature", "of": {"carriers": "electrons"}, "method": {"name": "Boltzmann equation at a constant relaxation time, on HSE06's bands with spin–orbit coupling, as our own script fitted them to its levels and r²SCAN's", "program": "The DFT code and BoltzTraP2 26.3.1", "known_error": "In our only tests with gaps over 1 eV in r²SCAN, on three oxides and TiCoSb, whose gaps reach 2.2 eV, it fell short of all 14 measured coefficients, typically by a third. Our checks add no k-points between the lines that a note describes, so a value can occasionally be off by several times what they show, above all where many bands cross near an edge, as in a supercell."}, "notes": ["Each mass is that of one parabolic band with as many electrons and the same conductivity or Seebeck coefficient.", "The values without an axis are for grains of all orientations side by side.", "While one sign of carrier conducts, the coefficient depends on how the relaxation time changes with energy, and not on its length. The second set of values has scattering in proportion to the density of states, which in doped crystals missed measurements by more, nearly always falling short, and sometimes had the wrong sign.", "The highest power factor is sought among the dopings of 10¹⁷ to 10²¹ per cm³ that give the coefficient the carriers' own sign, and leave the Fermi level within 0.5 eV of the gap.", "Doping only moves the Fermi level in the static crystal's bands, which is crude at 10²¹ per cm³. Phonon drag and polarons are left out, and whether the crystal can be so doped or so heated isn't calculated.", "The remaining notes are on the crystal's structure and ground state.", "The gap in r²SCAN is typically 20 to 30% too narrow, by our tests."], "structure": {"cell": {"a": 4.083, "c": 10.008}, "sites": [["Ca", "1a", 0, 0, 0], ["Ca", "2d", "1/3", "2/3", 0.3255], ["Se", "1b", 0, 0, 0.5], ["S", "2d", "1/3", "2/3", 0.8372]], "relaxed_in": "r²SCAN", "starting_structure": "a calculated one from the Open Quantum Materials Database"}, "values": {"net_doping_per_cm3": [1e+18, 1e+19, 1e+20, 1e+21], "seebeck_coefficient_microvolt_per_K": {"300 K": [-494, -298, -123, -30], "600 K": [-584, -386, -197, -60], "900 K": [-637, -439, -246, -87]}, "seebeck_coefficient_with_scattering_by_density_of_states_microvolt_per_K": {"300 K": [-450, -256, -91, -18], "600 K": [-538, -341, -157, -36], "900 K": [-590, -392, -202, -55]}, "seebeck_coefficient_by_axis_microvolt_per_K": {"a": {"300 K": [-494, -298, -123, -30], "600 K": [-584, -386, -197, -60], "900 K": [-637, -439, -246, -87]}, "c": {"300 K": [-494, -298, -123, -30], "600 K": [-584, -386, -197, -60], "900 K": [-636, -439, -245, -86]}}, "conductivity_over_relaxation_time_1e18_per_ohm_m_s": {"300 K": [0.07, 0.7, 6.9, 64], "600 K": [0.069, 0.68, 6.8, 64], "900 K": [0.067, 0.67, 6.7, 63]}, "conductivity_over_relaxation_time_by_axis_1e18_per_ohm_m_s": {"a": {"300 K": [0.07, 0.7, 6.9, 64], "600 K": [0.068, 0.68, 6.8, 64], "900 K": [0.067, 0.67, 6.7, 63]}, "c": {"300 K": [0.07, 0.7, 6.9, 64], "600 K": [0.069, 0.69, 6.8, 64], "900 K": [0.067, 0.67, 6.7, 63]}}, "fermi_level_above_the_conduction_band_bottom_eV": {"300 K": [-0.08, -0.02, 0.07, 0.35], "600 K": [-0.22, -0.1, 0.04, 0.34], "900 K": [-0.38, -0.2, -0.01, 0.33]}, "conductivity_mass_in_electron_masses": {"300 K": [0.4, 0.4, 0.41, 0.44], "600 K": [0.41, 0.41, 0.42, 0.44], "900 K": [0.42, 0.42, 0.42, 0.45]}, "seebeck_mass_in_electron_masses": {"300 K": [1.0, 1.0, 1.0, 1.0], "600 K": [1.0, 1.0, 1.0, 1.0], "900 K": [1.0, 1.0, 1.0, 1.0]}, "highest_power_factor_over_relaxation_time_1e10_W_per_m_K2_s": {"300 K": 11, "600 K": 29, "900 K": 52}, "doping_at_that_power_factor_per_cm3": {"300 K": 8e+19, "600 K": 2e+20, "900 K": 4e+20}, "seebeck_coefficient_at_that_power_factor_microvolt_per_K": {"300 K": -136, "600 K": -134, "900 K": -137}, "gap_of_these_bands_eV": 3.0}, "ground_state": {"method": "r²SCAN", "program": "dft", "energy_above_hull_meV_per_atom": 7, "magnetic_order": "none"}, "notes_on_the_results": {"notes": ["The bands are r²SCAN's, corrected by a fit to HSE06's own levels at 53 k-points. Near the edges the fit misses a point that is left out of it by about 2 meV, on average.", "The bands have a gap of 3.00 eV, against a gap of 2.47 eV in r²SCAN with spin–orbit coupling.", "Within 0.3 eV of their bottom, the conduction bands have minima at M (3 valleys). Valleys with a barrier of under 15 meV between them count as one. Where two bands cross, the interpolation can make the crossing look like a valley.", "The sums count the calculated bands' states within 1.2 eV of the band edges, with BoltzTraP2's limit on the Fermi function's argument (fd._FD_XMAX) set to 60. For the second set, our script finds the mean squared velocity at each energy in bins of 0.005 meV, on up to eight randomly shifted k-meshes.", "BoltzTraP2 interpolated the bands from 440 k-points that symmetry leaves distinct, and misses further points near the edges by about 1 meV. The crystal's lattice planes lie up to 10.0 Å apart, so each k-point near a band edge was put on a line of 12 across the zone, at right angles to those planes. As a check, the sums were repeated with lines of half as many, and with a Fourier series that is smoother from one line to the next, each time with other random shifts. That changes the given tables of Seebeck coefficients and conductivities by 3% or less, with a coefficient's size taken as at least 86 μV/K and at most 500."]}, "run_times": {"this_property": ["r²SCAN+SOC single point with band energies, 3 runs (6 atoms, 72 k-points): from 12 s (bands at 8 k-points) to 19 s (bands at 31 k-points) on 4 vCPUs (AMD EPYC), summing to 44 s.", "r²SCAN+SOC single point with band energies, 2 runs (6 atoms, 72 k-points): 15 s (bands at 88 k-points) and 23 s (bands at 110 k-points) on 16 vCPUs (AMD EPYC).", "Gaussian-process model of a hybrid's correction to the bands, 3 runs: 1 s each on 4 vCPUs (Intel Xeon), summing to 3 s.", "HSE06+SOC single point with band energies, 2 runs (6 atoms, 50 k-points, light settings): 55 s (bands at 19 k-points) and 74 s (bands at 24 k-points) on 16 vCPUs (AMD EPYC).", "r²SCAN+SOC single point with band energies, 2 runs (6 atoms, 72 k-points): 12 s (bands at 125 k-points) and 12 s (bands at 124 k-points) on 16 vCPUs (Intel Xeon).", "BoltzTraP2, band interpolation and Boltzmann transport, 3 runs (6 atoms, 7 bands): from 13 s (440 irreducible k-points) to 14 s (353 irreducible k-points) on 4 vCPUs (AMD EPYC), summing to 40 s.", "BoltzTraP2, band interpolation and search for valleys (6 atoms, 7 bands, 197 irreducible k-points): 3 s on 4 vCPUs (AMD EPYC).", "Together these used 57 vCPU-minutes."]}}